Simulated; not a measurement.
{"formula": "V2(PO4)3", "space_group": "P2_1/c", "property": "surface energy and band edges", "of": {"face": "(0 0 1)", "termination": "O, with O at 0.24 Å and O at 0.75 Å beneath it as cut"}, "method": {"name": "r²SCAN+U (U = 1 eV on V) on a slab", "program": "dft"}, "notes": ["The cut parts a slightly buckled plane of atoms, and a face that ends in the whole plane can have very different values.", "The cut breaks 5.7 V–O (1.80 to 1.94 Å) bonds per nm², for the two new faces together.", "In the slab's middle, the orbitals that have a U started from the crystal's own filling. Near its faces they went on from a thinner slab's, which had started from that too. The free atoms were slightly shaken. The outer ions' other fillings weren't searched, and one may lie lower.", "The slab is bare and stoichiometric. A learned potential (PET-OMat) chose its cut and starting positions, from which r²SCAN+U relaxed it, with its middle held.", "The remaining notes are on the crystal's structure and ground state.", "r²SCAN+U can choose the wrong magnetic order, or give one to a crystal that really has none.", "A U can give moments to a compound with one d electron that really has none, as it does the metal SrVO₃, and VO₂, whose ions really pair."], "caution": "Some of these results are doubtful; see the notes after them.", "structure": {"cell": {"a": 8.287, "b": 8.469, "c": 14.202, "beta": 125}, "sites": [["V", "4e", 0.1286, 0.0311, 0.379], ["V", "4e", 0.3704, 0.0296, 0.1162], ["P", "4e", 0.0298, 0.6174, 0.6414], ["P", "4e", 0.2501, 0.1189, 0.6438], ["P", "4e", 0.4618, 0.7486, 0.9926], ["O", "4e", 0.0198, 0.7151, 0.1804], ["O", "4e", 0.0977, 0.5059, 0.7447], ["O", "4e", 0.0959, 0.0824, 0.6691], ["O", "4e", 0.1768, 0.0684, 0.9552], ["O", "4e", 0.1611, 0.0757, 0.5188], ["O", "4e", 0.1786, 0.61, 0.6123], ["O", "4e", 0.2714, 0.6546, 0.9428], ["O", "4e", 0.2846, 0.2014, 0.1592], ["O", "4e", 0.361, 0.1377, 0.4339], ["O", "4e", 0.4364, 0.0252, 0.7237], ["O", "4e", 0.4728, 0.6307, 0.5764], ["O", "4e", 0.4598, 0.6796, 0.394]], "relaxed_in": "r²SCAN+U (U = 1 eV on V)", "starting_structure": "a calculated one from the Materials Project", "slab": {"atoms": 136, "thickness_A": 23.3, "surface_cell": {"a": 8.29, "b": 8.47, "gamma": 90.0}}}, "values": {"surface_energy_J_per_m2": null, "ionisation_energy_eV": null, "electron_affinity_eV": null}, "ground_state": {"method": "r²SCAN+U", "program": "dft", "energy_above_hull_meV_per_atom": 27, "magnetic_order": "ferromagnetic", "kind_of_order_is_decided_in_this_method": false}, "notes_on_the_results": {"notes": ["The slab, or the cell that it's set against, may not have kept the crystal's state of spins and orbitals. So its figures are unreliable, and none is given as a value.", "The remaining notes are on the crystal's structure and ground state.", "The magnetic order is undecided, since the lowest states are too close to rank with confidence.", "The gap depends on the order: in r²SCAN+U and on the same k-points, another state, with opposed spins and no net moment, has a gap that is 0.10 eV wider."], "on_the_method": {"known_error": "None applies, since it gives no value."}}, "run_times": {"this_property": ["The learned potential PET-OMat, first guess at the structure, which DFT may not use (68 atoms): 27 s on 4 vCPUs (AMD EPYC).", "The learned potential PET-OMat, screening and relaxations of candidate slabs, 6 runs: from 12 s (at most 96 atoms) to 33 min (at most 200 atoms, 8 faces) on 16 vCPUs, summing to 56 min.", "r²SCAN+U relaxation in a fixed cell, 8 runs (spin-polarised): from 3.2 min (68 atoms, 9 k-points, cell with vacuum, 7 steps) to 31 min (136 atoms, 6 k-points, cell with vacuum, 19 steps) on 16 vCPUs (AMD EPYC), summing to 94 min.", "r²SCAN+U single point, 8 runs (spin-polarised): from 48 s (68 atoms, 60 k-points) to 5.6 min (136 atoms, 12 k-points, cell with vacuum) on 16 vCPUs (AMD EPYC), summing to 22 min.", "r²SCAN+U single point with band energies, 3 runs (spin-polarised): from 25 s (68 atoms, 8 k-points, bands at 1 k-point) to 8.8 min (136 atoms, 16 k-points, bands at 20 k-points, cell with vacuum) on 16 vCPUs (AMD EPYC), summing to 10 min.", "HSE06 single point with band energies (68 atoms, 8 k-points, bands at 1 k-point, spin-polarised): 95 s on 32 vCPUs (AMD EPYC).", "Together these used 49 vCPU-hours.", "These runs were for 4 cuts of its faces together."]}}